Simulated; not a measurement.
{"formula": "ZrAuIn2", "space_group": "P4/mmm", "property": "optical response and colour of a metal", "method": {"name": "r²SCAN", "program": "dft", "known_error": "In our tests on 21 metals, its reflectance near 633 nm missed the measured one by 4 percentage points in the median, but by 19 to 28 in copper, TiN and AuAl₂, and in an earlier test by 38 in VN."}, "notes": ["The spectrum is that of independent particles, without local fields or spin–orbit coupling. The free electrons' damping isn't calculated, but taken as 0.1 eV. The transitions between bands are smeared by 0.1 eV, and their lifetimes, which would smooth peaks and dips, are left out.", "A reflectance is a flat surface's at normal incidence, and the colour is that of its mirror reflection in daylight. They and ε are means over polarisations. The film is free-standing and has that mean ε, and the sunlight is AM1.5G. The sphere is far smaller than the wavelength, and a value for a range is a mean over photon energy.", "r²SCAN puts the filled d bands of Au too high, so any transitions from them begin too low, in a true metal by some tenths of an eV.", "The lowest plasmon is taken as the first energy at which ε₁ rises through zero with an ε₂ under 2, or under 5 if that zero is sharp. The strongest peak of energy loss can lie far higher. Over 8 eV ε₁ often grazes zero, so the plasmon can be many eV wide, and another zero could have counted. Its energy hasn't been tested against measurement."], "values": {"unscreened_plasma_energy_of_free_electrons_eV": 4.63, "least_unscreened_plasma_energy_over_polarisations_eV": 4.47, "polarisation_of_plasmon_and_onset": "none, as they are those of the mean ε", "lowest_plasmon_eV": 12.8, "interband_onset_eV": null, "reflectance_percent": {"450 nm": 54, "550 nm": 54, "633 nm": 52, "650 nm": 50}, "permittivity_at_633_nm": {"ε1": 11, "ε2": 24}, "interband_ε2": {"0.5 eV": 23, "0.75 eV": 22, "1 eV": 21, "1.25 eV": 19, "1.5 eV": 17, "2 eV": 24, "3 eV": 17, "5 eV": 11}, "colour_CIELAB": {"L*": 78, "a*": 0, "b*": 0, "C*": 1}, "sunlight_absorbed_by_an_opaque_piece_percent": 46, "daylight_through_a_10_nm_film_percent": 19, "width_of_hyperbolic_range_eV": 0.0, "absorption_of_a_small_sphere_in_water_um2_per_um3": {"400 to 700 nm": 11, "700 to 1350 nm": 5.9}, "mean_interband_ε2_from_800_to_2500_nm": 21}, "structure": {"cell": {"a": 4.409, "c": 4.233}, "sites": [["Zr", "1a", 0, 0, 0], ["Au", "1c", 0.5, 0.5, 0], ["In", "2e", 0, 0.5, 0.5]], "relaxed_in": "r²SCAN", "starting_structure": "a calculated one from the Alexandria database"}, "ground_state": {"method": "r²SCAN", "program": "dft", "energy_above_hull_meV_per_atom": 39, "magnetic_order": "none"}, "notes_on_the_results": {"notes": ["The free electrons' plasma energy is 4.63 eV (4.5 across c and 5.0 along c). The mean ε₁ first rises through zero at 1.02 eV, but with an ε₂ of 23 that is too damped to count as a plasmon. The lowest zero that is sharp, or has little loss, is the plasmon at 12.80 eV.", "Up to 8 eV, the mean ε₂ of the transitions between bands has a local peak of 25 at 2.1 eV. It is already over 1 at 0.3 eV, the lowest energy that is looked at, so no onset is given. A clear window, in which it stays under 1 just above the plasmon, is looked for only where the plasmon lies under 5 eV.", "At 633 nm, depending on the polarisation, it reflects 55% across c and 45% along c, a contrast of 10 points.", "The absorption of a small sphere of it in water has no strong, clear peak between 0.5 and 5 eV, but rises to 47 μm² per μm³ by 5 eV. The sphere's plasmon needs ε₁ near −3.5 and a small ε₂.", "From 2.71 eV to 4.37 eV, ε₁ is negative for one polarisation and positive for another. But to count as hyperbolic it has to be larger in size than ε₂ in both, and no such range is 0.05 eV wide. Within that stretch it comes nearest at 4.07 eV, where ε is −2.2 + 10i across c and 3.3 + 15i along c."]}, "run_times": {"this_property": ["r²SCAN single point with independent-particle optics (4 atoms, 686 k-points, 60 bands, k·p interpolation between the k-points): 33 s on 4 vCPUs (AMD EPYC)."]}}